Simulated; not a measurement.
{"formula": "CsK2Br3", "space_group": "P-3m1", "property": "band gap", "method": {"name": "HSE06, without phonons or spin–orbit coupling, but for the values that name the coupling", "program": "dft"}, "notes": ["The change that spin–orbit coupling makes to the gap is from HSE06 made self-consistent with it."], "caution": "The crystal's structure or ground state is in some doubt; see the notes after the results.", "structure": {"cell": {"a": 4.749, "c": 11.861}, "sites": [["Cs", "1a", 0, 0, 0], ["K", "2d", "1/3", "2/3", 0.3459], ["Br", "1b", 0, 0, 0.5], ["Br", "2d", "1/3", "2/3", 0.8078]], "relaxed_in": "r²SCAN+rVV10", "starting_structure": "a calculated one from the Open Quantum Materials Database"}, "values": {"band_gap_eV": 5.55, "gap_type": "direct", "valence_top_at": "Γ", "conduction_bottom_at": "Γ", "least_direct_gap_eV": 5.55, "band_gap_with_spin_orbit_eV": 5.38, "least_direct_gap_with_spin_orbit_eV": 5.38}, "ground_state": {"method": "r²SCAN+rVV10", "program": "dft", "energy_above_hull_meV_per_atom": 22, "band_gap_eV": 4.89, "magnetic_order": "none"}, "notes_on_the_results": {"notes": ["The remaining notes are on the crystal's structure and ground state.", "Learned potentials relaxed some other structures of this formula and put them higher, and DFT didn't calculate them, so one may still be lower."], "on_the_method": {"known_error": "In our tests on ten ionic halides to which it gave 4 to 6 eV, HSE06 was 1.1 to 2.6 eV narrower than the measured band gap."}}, "run_times": {"this_property": ["HSE06 single point with band energies (6 atoms, 36 k-points, bands at 3 k-points): 20 s on 16 vCPUs (Intel Xeon).", "r²SCAN+SOC single point with band energies (6 atoms, 36 k-points, with a search for the band edges over many further k-points): 11 s on 16 vCPUs (Intel Xeon).", "HSE06+SOC single point (6 atoms, 36 k-points): 33 s on 16 vCPUs (Intel Xeon).", "r²SCAN single point, 2 runs (6 atoms): 7 s (50 k-points) and 10 s (243 k-points) on 4 vCPUs (Intel Xeon).", "r²SCAN single point with band energies, 2 runs (6 atoms, 50 k-points): 5 s (bands at 3 k-points) and 12 s (bands at 51 k-points) on 4 vCPUs (Intel Xeon).", "Together these used 19 vCPU-minutes."]}}